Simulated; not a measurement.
{"formula": "CoCr2O4", "space_group": "Fd-3m", "property": "the electronic and static permittivities, Born charges and optical vibrations at Γ", "method": {"name": "the dielectric response, starting from the crystal as relaxed in PBEsol", "program": "our DFT code", "as_run": ["Our DFT code calculated the response to a field and the vibrations at Γ by perturbation theory in PBEsol, for the relaxed crystal, in its magnetic order and averaged over that order's domains."], "in_general": "Perturbation theory gives the electronic permittivity and, except in most magnets, the Born charges. Where it can't take the ground state's functional, another stands in. Harmonic vibrations give the ions' part. Against measurements, r²SCAN's electronic permittivity was typically 5% off (HSE06's 2%), at worst 31% high or 66% low, and the top frequency 3%. Across 120 crystals, r²SCAN's static permittivity was typically 4% off below 20, and 21% above. Our DFT code gives the electrons' response and force constants. A repeat uses VASP. Our own scripts take slopes where runs give only forces or Berry phases, impose symmetry and sum rules, find the modes, and apply Gonze and Lee's formulas.", "caveats": ["In our tests r²SCAN's ε∞ was 7% above measurement in GaAs, but 29% in Cu₂O, whose band edge has d states."]}, "notes": ["Our DFT code calculated the response to a field and the vibrations at Γ by perturbation theory in PBEsol, for the relaxed crystal, in its magnetic order and averaged over that order's domains."], "caution": "Some of these results are doubtful; see the notes after them.", "structure": {"origin_choice": 2, "cell": {"a": 8.216}, "sites": [["Co", "8a", 0.125, 0.125, 0.125], ["Cr", "16d", 0.5, 0.5, 0.5], ["O", "32e", 0.2603, 0.2603, 0.2603]], "relaxed_in": "PBEsol", "starting_structure": "a measured one from the Crystallography Open Database"}, "values": {"electronic_permittivity": null, "static_permittivity": null, "refractive_index": null, "birefringence": null, "lowest_optical_vibration_at_Γ_in_cm⁻¹": null, "highest_vibration_at_Γ_without_the_longitudinal_shift_in_cm⁻¹": null, "highest_vibration_at_Γ_with_the_longitudinal_shift_in_cm⁻¹": null}, "notes_on_the_results": {"notes": ["This tool's values are printed only as calculated, and are too unsure to count as results. In PBEsol the least direct gap is only 0.30 eV, under our limit of 0.3 eV, below which the response to a field may not be converged.", "Electronic permittivity ε∞, with the ions held: 15.83. Well below the gap and above the vibrations, the mean gives a refractive index of 3.978. In PBEsol, whose gaps are usually too narrow, the least direct gap is only 0.30 eV, so the index and the figures that follow from it may be too large. In our tests r²SCAN's ε∞ was 7% above measurement in GaAs, but 29% in Cu₂O, whose band edge has d states.", "Born charges in e, as means over directions: Co +2.63, Cr +3.27 (principal values +2.78, +2.78 and +4.23), O −2.29.", "Static permittivity, with the ions free and the cell held: 22.9. Of the 7.07 that the ions add to the mean, 4.97 comes from the vibration at 458 cm⁻¹ (kinetic energy 64% O and 36% Cr) and 1.14 from that at 177 cm⁻¹ (47% Co, 35% Cr and 18% O). The polar vibrations' mean frequency, weighted by what each adds and taken over inverse squares, is 329 cm⁻¹.", "Optical vibrations at Γ, without the longitudinal shift, in cm⁻¹: 177* (×3), 185 (×3), 186 (×3), 273 (×2), 341* (×3), 390, 417 (×3), 433 (×3), 440 (×2), 458* (×3), 459 (×2), 484 (×3), 573 (×3), 588* (×3), 622, 635. Those marked * are infrared-active. The lowest one's kinetic energy is 47% Co, 35% Cr and 18% O, and the highest one's 100% O. With the field that a long polar wave brings, the polar vibrations reach 606 cm⁻¹ at most, so the highest frequency is still the 635 of one that isn't polar."], "on_the_method": {"caveats": ["This tool's values are printed only as calculated, and are too unsure to count as results.", "In PBEsol, whose gaps are usually too narrow, the least direct gap is only 0.30 eV, so the index and the figures that follow from it may be too large."]}}, "run_times": {"this_calculation": ["Our DFT code, PBEsol DFPT Γ-point phonons, permittivity and Born charges with their ground state (14 atoms, 7×7×7 k-mesh, 10×10×10 k-mesh for the field's response in a reduced basis, spin-polarised): 7.3 min on 16 vCPUs (AMD EPYC)."]}}